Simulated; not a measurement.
{"formula": "GaAl3P4", "space_group": "P-43m", "property": "a dopant's or impurity's charge states, levels and formation energy", "of": {"defect": "Mg on Ga's site"}, "series": ["Guests on Ga's site in GaAl3P4 (P-43m)", "Mg on Ga's site in different crystals"], "results": {"r²SCAN": {"method": {"name": "r²SCAN supercell at one k-point, searched from several starting structures in PBEsol, corrected for its size, and set against HSE06's band edges, with the energies of the states that are stable or nearly so from a larger supercell of 96 atoms", "program": "VASP 6.6.1 for the supercells and the alignment of the band edges, and our DFT code for the host's permittivities, gap in HSE06 and competing phases, with our own scripts for the search, the relaxations and the size correction", "known_error": "As it's run here, 23 levels of single acceptors were 0.20 eV from measured ones on average, or 48% of their mean depth, and mostly too deep. It gave no value for 1 more, which may be the harder ones. The tests of the method as it's run here weren't blind: the calculation, and our rules for which values count, were refined after results on those cases had been seen, though nothing was fitted to them. With earlier builds and no larger supercell, a blind test missed our pass mark on 15 acceptors, whose depths were 0.20 eV from measured ones on average (75% of the mean depth), and mostly too large. Formation energies were checked only for 8 interstitial 3d metals in Si, and were 0.43 eV (16%) from measured ones on average, and mostly too low.", "formation_energies": "They are VASP's, all raised by 0.02 eV, which is our DFT code's difference from it on single points at a charge of −1, each with its own elements. That is because VASP's PAW files here are lighter."}, "values": {"host_band_gap_in_HSE06_eV": 2.31, "stable_charges": [0, -1], "transition_levels": [{"charges": "0/-1", "rests_on": "a hydrogen-like model with r²SCAN's band mass", "above_valence_band_eV": 0.12, "below_conduction_band_eV": 2.19, "kind": "shallow acceptor"}], "formation_energy_with_fermi_level_at_valence_band_top_eV": {"0": 1.67, "-1": 1.79}, "formation_energy_with_fermi_level_in_mid_gap_eV": 0.64, "growth_for_these_energies": {"favours_the_defect": "most", "chemical_potentials_from_elements_at_0_K_eV": {"Mg": -1.25, "Ga": -0.86}, "in_equilibrium_with": ["solid MgP₄ from the Materials Project", "solid GaP from the Materials Project", "solid Mg₃P₂ from the Materials Project"]}}, "bader_charges": {"method": "Bader's partition of r²SCAN's density in our DFT code, on VASP's structures and spins, in units of e. They are usually much smaller than formal charges.", "by_the_cell's_charge": {"−1": {"guest": 1.61, "atom_that_it_replaces": 0.93, "nearest_neighbours": [{"element": "P", "count": 4, "mean_charge": -2.22, "in_the_perfect_crystal": -1.89}]}}}, "second_code": {"method": "Our DFT code repeated the stable states in r²SCAN as single points on VASP's structures and spins, with its own PAW files and its own energies of the elements. It then searched each for a lower electronic state, with the spin free and the atoms held. The structures, the band edges, any change in a larger supercell and any hydrogen-like estimate are taken from the first calculation, so those aren't checked.", "formation_energy_from_the_elements_in_mid_gap": {"VASP_eV": 0.23, "dft_eV": 0.25, "difference_as_percent": 9.2}, "search_by_charge": {"−1": "It found no state more than 0.05 eV lower."}}}, "HSE06": {"method": {"name": "HSE06 supercell at one k-point, with the atoms relaxed from where r²SCAN left them after a search in PBEsol, and corrected for its size, with r²SCAN's changes of energy in a larger supercell of 96 atoms", "program": "Our DFT code, after the semilocal runs in VASP 6.6.1, with our own scripts for the search, the relaxations and the size correction", "known_error": "As it's run here, 22 levels of single acceptors were 0.12 eV from measured ones on average, or 29% of their mean depth. It gave no value for 2 more, which may be the harder ones. The tests of the method as it's run here weren't blind: the calculation, and our rules for which values count, were refined after results on those cases had been seen, though nothing was fitted to them."}, "values": {"host_band_gap_eV": 2.31, "stable_charges": [0, -1], "transition_levels": [{"charges": "0/-1", "rests_on": "a hydrogen-like model with r²SCAN's band mass", "above_valence_band_eV": 0.12, "below_conduction_band_eV": 2.19, "kind": "shallow acceptor"}]}}, "DD-RSH-CAM": {"method": {"name": "DD-RSH-CAM supercell at one k-point, with the atoms relaxed from where r²SCAN left them after a search in PBEsol, and corrected for its size, with r²SCAN's changes of energy in a larger supercell of 96 atoms", "program": "Our DFT code, after the semilocal runs in VASP 6.6.1, with our own scripts for the search, the relaxations and the size correction", "known_error": "As it's run here, 20 levels of single acceptors were 0.53 eV from measured ones on average, or 122% of their mean depth, and mostly too deep. We count that as a miss. It gave no value for 4 more, which may be the harder ones. The tests of the method as it's run here weren't blind: the calculation, and our rules for which values count, were refined after results on those cases had been seen, though nothing was fitted to them."}, "values": {"stable_charges": null, "transition_levels": null}}}, "agreement": "The functionals r²SCAN and HSE06 agree that this defect can turn negative (an acceptor level), and that it is stable at a charge of 0 and −1. A level counts here however deep it is, and needn't dope the crystal. The defect has no settled list of charges in DD-RSH-CAM. The one level that can be compared is (0/−1): r²SCAN and HSE06 make it shallow by the same hydrogen-like model, and differ by under 1% of the gap. Levels that aren't settled in DD-RSH-CAM are left out of this comparison, and may differ more. These results aren't independent: the hybrids start from r²SCAN's structures and spins, or from each other's, and try no other charge, and r²SCAN takes HSE06's band edges.", "formation_energy_from_the_elements_in_mid_gap": {"about": "The guest comes from its element at 0 K, and any atom that it replaces returns to its own, so no compound limits their chemical potentials. The Fermi level is in the middle of HSE06's gap, and each method has its own lowest charge there. The elements have r²SCAN's structures and magnetic orders in each method, but for weak moments and moves worth under 0.05 eV, and any change that r²SCAN found in a larger supercell is added in each. Unless it's noted otherwise, the r²SCAN and rev-vdW-DF2 values are VASP's, shifted by our DFT code's difference from it on single points in r²SCAN. The HSE06 value comes from the same code and supercells as its levels, with no dispersion forces. The rev-vdW-DF2 value comes from single points in VASP on r²SCAN's structures and spins, at each charge within 0.5 eV of the lowest in r²SCAN. HSE06's and rev-vdW-DF2's formation energies haven't been checked against measurements.", "r²SCAN": {"program": "VASP, shifted towards our DFT code", "charge": -1, "energy_eV": 0.25}, "HSE06": {"program": "our DFT code", "charge": -1, "energy_eV": 0.35, "by_charge_with_fermi_level_at_valence_band_top_eV": {"−1": 1.5}}, "rev-vdW-DF2": {"program": "VASP, shifted towards our DFT code", "charge": -1, "energy_eV": 0.2}, "agreement": {"on_the_sign": "they agree", "spread_eV": 0.15, "spread_as_percent_of_the_mean_size": 56}}, "explaining_quantities": {"about": "These are for the first supercell, and the charges that came out stable, except those whose energy is only an estimate. Each functional relaxes from the last one's structure, and stops once it's predicted to gain under 8 meV more (16 in r²SCAN, after its first step), so distances may be a few hundredths of an Å off its own minimum, or still the last one's. One k-point can split bonds that should be equal, by as much as 6% for a soft centre in a narrow gap, and so a splitting of that size doesn't show a real distortion. A guest's move off its site may be false too. Orbitals are Kohn–Sham ones at the supercell's one k-point, which misses the band edges, and count from that functional's own valence-band top with no correction for the cell's charge, so they aren't transition levels. The nearest atoms needn't all be bonded.", "host_band_edges_on_r²SCAN's_structure_with_the_mean_potentials_aligned": {"r²SCAN": {"valence_band_top_eV": 0.0, "conduction_band_bottom_eV": 1.94}, "HSE06": {"valence_band_top_eV": -0.29, "conduction_band_bottom_eV": 2.02}}, "host_static_permittivity_in_r²SCAN_principal_values": [10.0, 10.0, 10.0], "r²SCAN": {"moments_and_shares": "within VASP's atomic spheres", "nearest_atoms_of_the_replaced_atom_Å": {"P": [2.37, 2.37, 2.37, 2.37]}, "by_charge": {"-1": {"no_atom_moved_in_this_functional": true, "nearest_atoms_Å": {"P": [2.47, 2.47, 2.47, 2.47]}, "guest_off_its_site_Å": 0.0, "largest_move_of_a_host_atom_Å": 0.1, "the_cell's_moment_μB": 0, "highest_filled_orbital": {"eV": -0.28, "percent_on_the_guest": 3}, "lowest_empty_orbital": {"eV": 2.43, "percent_on_the_guest": 1}}}}, "HSE06": {"moments_and_shares": "Hirshfeld's and Voronoi's, in our DFT code", "nearest_atoms_of_the_replaced_atom_Å": {"P": [2.37, 2.37, 2.37, 2.37]}, "by_charge": {"-1": {"no_atom_moved_in_this_functional": true, "nearest_atoms_Å": {"P": [2.47, 2.47, 2.47, 2.47]}, "guest_off_its_site_Å": 0.0, "largest_move_of_a_host_atom_Å": 0.1, "the_cell's_moment_μB": 0, "highest_filled_orbital": {"eV": -0.32, "percent_on_the_guest": 5}, "lowest_empty_orbital": {"eV": 2.82, "percent_on_the_guest": 2}}}}, "DD-RSH-CAM": {"moments_and_shares": "Hirshfeld's and Voronoi's, in our DFT code", "nearest_atoms_of_the_replaced_atom_Å": {"P": [2.38, 2.38, 2.38, 2.38]}, "by_charge": {"0": {"is_settled": false, "nearest_atoms_Å": {"P": [2.46, 2.46, 2.53, 2.56]}, "guest_off_its_site_Å": 0.01, "largest_move_of_a_host_atom_Å": 0.17, "the_cell's_moment_μB": 1, "moment_on_the_guest_μB": 0.05, "highest_filled_orbital": {"eV": -0.3, "percent_on_the_guest": 7}, "lowest_empty_orbital": {"eV": 0.33, "percent_on_the_guest": 6}}, "-1": {"is_settled": false, "no_atom_moved_in_this_functional": true, "nearest_atoms_Å": {"P": [2.48, 2.48, 2.48, 2.48]}, "guest_off_its_site_Å": 0.0, "largest_move_of_a_host_atom_Å": 0.1, "the_cell's_moment_μB": 0, "highest_filled_orbital": {"eV": -0.3, "percent_on_the_guest": 5}, "lowest_empty_orbital": {"eV": 2.99, "percent_on_the_guest": 2}}}}}, "structure": {"host": {"relaxed_in": "r²SCAN", "relaxed_by": "our DFT code", "cell": {"a": 5.473}, "sites": [["Ga", "1a", 0, 0, 0], ["Al", "3c", 0, 0.5, 0.5], ["P", "4e", 0.2502, 0.2502, 0.2502]], "starting_structure": "an ordered model of a disordered alloy, made by putting other elements into a structure from the Materials Project or the Crystallography Open Database and relaxing it with the learned potential PET-OMat"}, "defect_in_r²SCAN": {"supercell_vectors_Å": [[-5.473, -5.473, 5.473], [-5.473, 5.473, 5.473], [-5.473, 0.0, -10.945]], "the_16_nearest_atoms_from_the_guest_by_charge_Å": {"-1": [["P", 1.43, 1.43, 1.43], ["P", -1.42, -1.44, 1.42], ["P", 1.42, -1.44, -1.42], ["P", -1.42, 1.43, -1.43], ["Al", -2.74, -0.03, 2.73], ["Al", 2.74, -0.03, -2.74], ["Al", 0.02, 2.75, 2.74], ["Al", 2.74, 0.02, 2.74], ["Al", -2.74, 2.74, -0.03], ["Al", -2.74, 0.02, -2.75], ["Al", 2.74, 2.74, 0.02], ["Al", -0.02, 2.75, -2.75], ["Al", -2.74, -2.76, 0.02], ["Al", 2.75, -2.76, -0.03], ["Al", -0.03, -2.76, 2.74], ["Al", 0.03, -2.76, -2.75]]}}}, "notes": {"on all the methods": ["Charges from +3 to −1 were calculated, in a supercell of 48 atoms whose images lie 9.5 Å apart. There, at one mean-value k-point, away from Γ, VASP relaxed 20 defect structures with PBEsol, and then, with r²SCAN, the best at each charge that the defect held. A relaxation stops, often at its first step in the second functional, once it is predicted to gain under 4 meV more in the first or 8 meV in the second (16 after its first step), and that gain is counted. One that runs out of steps may have up to 50 meV left. The size correction (after Kumagai and Oba) uses a static permittivity of 10.0. Of the structures in PBEsol, 4 began from random distortions, at a charge of −1. Where PBEsol left other forms near the best there, the lowest few were relaxed in r²SCAN too. Last, one in PBEsol began from the best structure of a nearby charge. That stage found no clearly lower state that is counted.", "Every value leaves out spin–orbit coupling, which in r²SCAN narrows the host's gap by 0.02 eV (1%).", "The host was relaxed with its symmetry kept. On a coarser k-mesh that both codes took, VASP's gap with the supercell's PAW files differs from our DFT code's in HSE06 by +0.003 eV (+0.1%), and in DD-RSH-CAM by +0.009 eV (+0.4%).", "DD-RSH-CAM's share of exact exchange comes from the electronic permittivity in r²SCAN, and wasn't made self-consistent. Fitted to the screening in the random-phase approximation on r²SCAN's bands, its inverse range is 1.24 Å⁻¹.", "The search can still miss a lower structure. In 91 settled defects of a random sample, twelve further random starting structures at each charge that they held lowered the least energy at some Fermi level by over 0.1 eV in 11, in r²SCAN's first supercell. The median of those falls was 0.4 eV (17% of the gap), and the largest 1.9 eV. Counting unstable charges too, 27 of 424 states fell by over 0.1 eV. This record's values include no such further random structures.", "To scale any error here, 0.1 eV is 4.3% of this crystal's gap in HSE06. The tests and other runs of ours that the methods' notes cite mostly used earlier builds of the programs."], "on r²SCAN": ["Aligned by the mean electrostatic potential, HSE06's valence-band top lies 0.29 eV below r²SCAN's, and its conduction-band bottom 0.08 eV above r²SCAN's, whose gap is 1.94 eV with the supercell's settings. Unless it is said below, a deep level stays put while those edges move, so its depth changes by that edge's shift.", "With r²SCAN, VASP also relaxed the states that are stable or nearly so in a larger supercell, of 96 atoms whose images lie 13.4 Å apart, and corrected them likewise. That changed their energies by +0.02 eV at −1. The results include those changes, while the structures are the first cell's. Any other charge takes the change of the nearest one that was repeated. Counting from the valence-band top, the first cell alone gave (0/−1) shallow, about 0.12 eV from the valence-band top by a hydrogen-like model.", "The level (0/−1) is shallow: no deeper state of its hole was found by a search that began in PBEsol, and a hydrogen-like model with a calculated band mass of 0.87 free-electron masses binds it by roughly 0.12 eV.", "At a charge of −1, it has 4 P at 2.47 Å, where Ga had 4 P at 2.37 Å.", "These energies put the crystal 3 meV per atom above its competing phases of other formulas, which is within the functional's error, so it is taken as level with them, which narrows the chemical potentials' range or fixes them.", "With the Fermi level at the valence-band top, the formation energy is 3.55 eV at a charge of +2 and 2.86 eV at +1. By these runs those charges are never stable, and in a larger cell the defect may not keep them.", "With the Fermi level less than 0.52 eV below the conduction-band bottom its energy is below zero, so it would form until it had pushed the Fermi level back.", "The chemical potentials rest on energies at 0 K in r²SCAN, by our DFT code, of the elements, the host and any competing phases, each relaxed within its symmetry and searched for lower magnetic states in small cells. Those phases were picked from lists of known and predicted crystals by earlier calculations and learned potentials' estimates, so one may have been missed. Unmeasured cells that seem to be only the host with a little of the guest weren't counted.", "Only the nearest neighbours are listed, so longer bonds may be left out."], "on HSE06": ["Our DFT code then relaxed the perfect cell and four of the defect's structures in HSE06, on the same lattice. The perfect cell's atoms hardly moved. The valence-band top and the gap of 2.31 eV are HSE06's by our DFT code for the crystal's own cell, whose atoms were relaxed likewise, but on a k-mesh and with its symmetry kept. That hardly changed the gap.", "At each structure's end our DFT code searched for a lower electronic state, with the net spin free. The atoms were held in that search, so it can miss a state that is lower only once they have moved. For the states that count it found none more than 0.03 eV lower.", "With r²SCAN, VASP also relaxed the states that are stable or nearly so in a larger supercell, of 96 atoms whose images lie 13.4 Å apart, and corrected them likewise. That changed their energies by +0.02 eV at −1. HSE06 wasn't run in that cell, and its energies at those charges are given the same changes. Any other charge takes the change of the nearest one that was repeated.", "As the Fermi level rises through the gap, the defect's charge goes from 0 to −1. (0/−1) is shallow: no deeper state of its hole was found, and a hydrogen-like model with a calculated band mass of 0.87 free-electron masses binds it by roughly 0.12 eV. No positive state was found to be stable in the gap.", "Counting from the valence-band top, the study from r²SCAN's energies, in the same gap, has (0/−1) shallow, about 0.12 eV from the valence-band top by a hydrogen-like model.", "At a charge of −1, it has 4 P at 2.47 Å, where Ga had 4 P at 2.37 Å.", "The defect's own relaxation in HSE06 gained 0.04 eV at +2, 0.01 eV at +1, 0.02 eV at 0 and 0.00 eV at −1.", "A shallow level's depth isn't the hybrid's own, since the model takes the mass and permittivity that the study in r²SCAN used.", "Only the nearest neighbours are listed, so longer bonds may be left out."], "on DD-RSH-CAM": ["Our DFT code then relaxed the perfect cell and four of the defect's structures in DD-RSH-CAM, on the same lattice. The perfect cell's atoms moved by up to 0.01 Å, which gained 0.01 eV, and the defect's structures were given the same moves beforehand. The valence-band top and the gap of 2.46 eV are DD-RSH-CAM's by our DFT code for the crystal's own cell, whose atoms were relaxed likewise, but on a k-mesh and with its symmetry kept. That widened the gap by 0.01 eV. DD-RSH-CAM's share of exact exchange falls from 100% at short range to 13% at long range, which is the inverse of the crystal's electronic permittivity, and is half way between at 0.4 Å.", "At each structure's end our DFT code searched for a lower electronic state, with the net spin free. The atoms were held in that search, so it can miss a state that is lower only once they have moved. For the states that count it found none more than 0.03 eV lower.", "With r²SCAN, VASP also relaxed the states that are stable or nearly so in a larger supercell, of 96 atoms whose images lie 13.4 Å apart, and corrected them likewise. That changed their energies by +0.02 eV at −1. DD-RSH-CAM wasn't run in that cell, and its energies at those charges are given the same changes. Any other charge takes the change of the nearest one that was repeated.", "Its levels in DD-RSH-CAM aren't settled, since at a charge of 0 a carrier has a wide orbital, which in so small a cell gains up to 0.2 eV too much by exchange with itself.", "Counting from the valence-band top, the study from r²SCAN's energies, in HSE06's gap of 2.3 eV, has (0/−1) shallow, about 0.12 eV from the valence-band top by a hydrogen-like model.", "These further numbers aren't settled. By DD-RSH-CAM's own states, at +2, +1, 0 and −1, (0/−1) lies 0.13 eV above the valence-band top. The energy of so spread a hole depends on the cell. At its one k-point, the perfect crystal's highest filled level lies 0.52 eV below the valence-band top, and the hole gains up to 0.24 eV by exchange with itself."]}, "run_times": ["HSE06 single point, with a search for lower states, in our DFT code (48 atoms): 61 s on 8 vCPUs (AMD EPYC).", "HSE06 relaxation, with a search for lower states, in our DFT code, 5 runs (48 atoms): 26 to 236 s each on 8 vCPUs (AMD EPYC, Intel Xeon).", "HSE06 band edges of the host in our DFT code (8 atoms): 6 s on 16 vCPUs (AMD EPYC).", "HSE06 relaxation of the host's own cell in our DFT code (8 atoms): 13 s on 8 vCPUs (AMD EPYC).", "HSE06 band edges of the host in our DFT code (8 atoms): 11 s on 8 vCPUs (AMD EPYC).", "DD-RSH-CAM single point, with a search for lower states, in our DFT code (48 atoms): 70 s on 8 vCPUs (AMD EPYC).", "DD-RSH-CAM relaxation, with a search for lower states, in our DFT code, 5 runs (48 atoms): 40 to 399 s each on 8 vCPUs (AMD EPYC, Intel Xeon).", "DD-RSH-CAM band edges of the host in our DFT code (8 atoms): 5 s on 16 vCPUs (AMD EPYC).", "DD-RSH-CAM relaxation of the host's own cell in our DFT code (8 atoms): 17 s on 8 vCPUs (AMD EPYC).", "DD-RSH-CAM band edges of the host in our DFT code (8 atoms): 25 s on 8 vCPUs (Intel Xeon).", "HSE06 single point of a reference in our DFT code, 2 runs (2 to 4 atoms): 17 to 23 s each on 8 vCPUs (AMD EPYC).", "r²SCAN single point, with a search for lower states, in our DFT code, 2 runs (48 atoms): 26 to 28 s each on 8 vCPUs (AMD EPYC).", "r²SCAN single point of a reference in our DFT code, 2 runs (2 to 4 atoms): 6 s each on 8 vCPUs (AMD EPYC, Intel Xeon)."]}